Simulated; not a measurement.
{"formula": "Pd2CuAu3", "space_group": "Cmmm", "property": "orbital make-up of the electronic states", "method": {"name": "r²SCAN, with Löwdin's projections of the states", "program": "our DFT code", "known_error": "In our tests on 61 crystals, our DFT code and VASP agreed within 0.05 eV on a centre and 1 point on a share nine times in ten, but another choice of orbitals often changes a share by 10 to 60% of itself, and typically moves a centre by 0.1 eV, or by 0.3 for an early metal's d and 0.7 for a metal's p."}, "notes": ["Our DFT code projects the states on free atoms' orbitals, made orthogonal by Löwdin's method, and our own script averages over energy, so counts and shares are approximate.", "A shell's centre is the mean energy of the middle 80% of its filled states, over all its element's atoms, and its marks are the means around their 10% and 90% points. Its count includes its share of the bonds, so a formally empty shell has one too.", "Energies are from the Fermi level, and states are counted down to −12 eV. A shell may have gaps between its marks, so its centre is a mean and needn't be a level. Weight in a distant band can pull a mark far out, and the centre too.", "Densities of states are of both spins, and are converged to about 5%, except beside narrow peaks and in dips. Those at the Fermi level are averaged over about 0.1 eV, so beside a steep edge they take in its tail.", "The rest of the states lies in shells that aren't named, such as most elements' outer s, or in no orbital, as between the atoms. Most metals' empty p shells aren't projected on, so their neighbours' counts and shares take in part of that weight.", "These states are calculated without spin–orbit coupling, which would split Au 5d."], "values": {"filled_shells": {"Pd 4d": {"electrons_per_atom": 9.4, "centre_eV": -2.19, "lower_mark_eV": -5.0, "upper_mark_eV": -0.7}, "Cu 3d": {"electrons_per_atom": 9.8, "centre_eV": -2.22, "lower_mark_eV": -4.0, "upper_mark_eV": -1.3}, "Au 5d": {"electrons_per_atom": 9.7, "centre_eV": -4.28, "lower_mark_eV": -5.9, "upper_mark_eV": -1.7}}, "states_at_the_fermi_level_per_eV_per_atom": 0.37, "mean_states_per_eV_per_atom_in_ranges_from_the_fermi_level": {"−1.5 to 0 eV": 1.3, "−0.3 to 0 eV": 0.4, "0 to 0.3 eV": 0.35, "0 to 1.5 eV": 0.28}, "shares_at_the_fermi_level_percent": {"Pd 4d": 43, "Au 5d": 16, "Cu 3d": 4, "the rest": 37}, "states_at_the_fermi_level_per_eV_per_atom_of_its_element": {"Pd 4d": 0.48, "Cu 3d": 0.088, "Au 5d": 0.12}}, "structure": {"cell": {"a": 4.047, "b": 12.139, "c": 7.644}, "sites": [["Pd", "2a", 0, 0, 0], ["Pd", "2d", 0, 0, 0.5], ["Pd", "4i", 0, 0.3329, 0], ["Cu", "4j", 0, 0.3354, 0.5], ["Au", "4l", 0, 0.5, 0.2542], ["Au", "8n", 0, 0.1692, 0.2613]], "relaxed_in": "r²SCAN", "starting_structure": "a calculated one from the Alexandria database"}, "ground_state": {"method": "r²SCAN", "program": "our DFT code", "energy_above_hull_meV_per_atom": 20, "magnetic_order": "none"}, "notes_on_the_results": {"notes": ["Within 1.5 eV of the Fermi level the density of states, per eV and atom and averaged over about 0.1 eV, is highest (2.25) at the lower end of that range. Within 1.5 eV of the Fermi level it is lowest (0.24) at +0.95 eV."]}, "run_times": {"this_property": ["Our DFT code, r²SCAN single point with density of states (12 atoms, 405 k-points, 2,601-point k-mesh for the density of states): 72 s on 16 vCPUs (Intel Xeon)."]}}